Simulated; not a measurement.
{"formula": "MnSnS4", "space_group": "P2/m", "property": "refractive index and optical absorption", "method": {"name": "r²SCAN+rVV10 by independent particles, moved to HSE06's gap, without excitons, local fields, phonons or spin–orbit coupling", "program": "dft", "known_error": "We have no test on magnets, and in our tests on 54 other crystals with direct gaps over 1.2 eV, it missed the refractive index measured below the gap by 3% on average."}, "notes": ["In a magnet one shift for all transitions is crude, and those within an ion's own shell, which colour many such crystals, are missing. Local fields would lower the index and the absorption most for light polarised perpendicular to its layers. In our tests on four layered semiconductors, that index less the one within the layers was 0.2 to 0.6 too high, so a large birefringence may be half the real one, and a small one many times too small or of the wrong sign.", "The onsets share the error of HSE06's gap. In our tests on 44 magnetic insulators of 3d metals, HSE06 missed the measured gap, mostly an edge of absorption, by 0.7 eV on average, and was usually too wide.", "The remaining notes are on the crystal's structure and ground state.", "Without a U, the gap in r²SCAN+rVV10 of a compound with moments on an open d shell can be several times too narrow.", "r²SCAN+rVV10 can choose the wrong magnetic order, or give one to a crystal that really has none."], "structure": {"cell": {"a": 6.114, "b": 3.531, "c": 6.177, "beta": 108.67}, "sites": [["Mn", "1a", 0, 0, 0], ["Sn", "1e", 0.5, 0.5, 0], ["S", "2m", 0.2351, 0, 0.759], ["S", "2n", 0.2188, 0.5, 0.2292]], "relaxed_in": "r²SCAN+rVV10", "starting_structure": "a calculated one from the Alexandria database"}, "values": {"refractive_index_at_long_wavelengths": 3.2, "electronic_permittivity": 10.3, "refractive_index_at_589_nm": 3.79, "refractive_index_at_589_nm_by_polarisation": {"perpendicular to the ab plane": 3.31, "along b": 4.08, "along a": 3.95}, "birefringence_at_long_wavelengths": 0.539, "birefringence_at_589_nm": 0.765, "abbe_number": null, "onset_of_direct_absorption_at_1_per_μm_eV": 1.45, "onset_above_band_gap_eV": 0.5, "onset_of_direct_absorption_at_10_per_μm_eV": 1.68, "direct_absorption_at_589_nm_per_μm": 26, "efficiency_of_an_ideal_solar_cell_0.5_μm_thick_by_direct_absorption_percent": 19.4}, "ground_state": {"method": "r²SCAN+rVV10", "program": "dft", "energy_above_hull_meV_per_atom": 50, "magnetic_order": "antiferromagnetic"}, "notes_on_the_results": {"notes": ["Every transition is moved up by 0.30 eV, which makes the least direct gap 1.25 eV, as in HSE06. The band gap in HSE06 is 0.95 eV, and without phonons nothing is absorbed between the two.", "The transition across r²SCAN+rVV10's least direct gap is weak: its Kane energy 2|p|²/m is 0.02 eV, as a mean over polarisations. The first transition at that point whose mean Kane energy is 1 eV or more lies 0.72 eV higher.", "Some polarisation reaches 1 per μm at 1.37 eV, and at 1.48 eV all of them do, a spread of 0.10 eV. The first polarisation lies at 10° from a and the last nearly perpendicular to the ab plane, 88° apart.", "Up to 8 eV, the mean ε₂, smoothed by 0.1 eV, has peaks of 11 at 2.3 eV, 9.4 at 3.5 eV and 8.4 at 6.1 eV.", "Light of 589 nm lies above the direct gap, so the index there is the real part of a complex one, which we haven't tested and which can change fast with the wavelength. The mean index doesn't rise from 656 nm to 486, where it is 3.89 and 2.97, so it has no Abbe number.", "Sunlight (AM1.5G) offers 50.8 mA/cm² above the band gap of 0.95 eV, of which a film 500 nm thick on a mirror, with no reflection at its front, absorbs 32.2 by direct transitions. With only the radiative loss of a perfect absorber with that gap, a film's efficiency would be 19.4%. With so indirect a gap a real film also absorbs with a phonon's help, as silicon does, and could be far more efficient."]}, "run_times": {"this_property": ["HSE06 single point with band energies, 2 runs (12 atoms, 30 k-points, bands at 9 k-points, spin-polarised): 26 s each on 16 vCPUs (AMD EPYC).", "PBEsol+U single point, 6 runs (12 atoms, 8 k-points, spin-polarised): 7 to 8 s each on 4 vCPUs (AMD EPYC), summing to 46 s.", "PBEsol+U search for the lowest filling of the orbitals (12 atoms, 8 k-points, spin-polarised, light settings): 5 s on 4 vCPUs (AMD EPYC).", "r²SCAN+rVV10 single point with independent-particle optics (12 atoms, 144 k-points, 112 bands, k·p interpolation between the k-points, spin-polarised): 53 s on 16 vCPUs (AMD EPYC).", "r²SCAN+rVV10 single point with independent-particle optics (12 atoms, 144 k-points, 1 k-point for the optics, 28 empty bands, spin-polarised): 30 s on 16 vCPUs (AMD EPYC).", "Together these used 39 vCPU-minutes."]}}